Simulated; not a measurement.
{"formula": "C13H22O2", "space_group": "P2_1", "property": "band gap", "method": {"name": "HSE06, without phonons or spin–orbit coupling, but for the values that name the coupling", "program": "dft", "known_error": "In our tests on crystals of molecules or rare-gas atoms, HSE06's gap was 2 to 4.6 eV narrower than our G₀W₀'s and 3.8 narrower than one measured band gap, though 0.3 above one edge of absorption."}, "notes": ["Coordinates of k are in the reciprocal axes of the conventional cell."], "structure": {"cell": {"a": 7.819, "b": 7.117, "c": 10.13, "beta": 90.27}, "sites": [["C", "2a", 0.0061, 0, 0.2023], ["C", "2a", 0.0255, 0.0969, 0.7371], ["C", "2a", 0.1428, 0.6996, 0.2884], ["C", "2a", 0.1607, 0.3912, 0.8263], ["C", "2a", 0.1611, 0.87, 0.1982], ["C", "2a", 0.1824, 0.2284, 0.7243], ["C", "2a", 0.1958, 0.3066, 0.5826], ["C", "2a", 0.2402, 0.1578, 0.48], ["C", "2a", 0.3107, 0.5217, 0.8329], ["C", "2a", 0.3469, 0.1182, 0.7561], ["C", "2a", 0.3884, 0.9675, 0.6537], ["C", "2a", 0.3915, 0.5693, 0.9437], ["C", "2a", 0.4029, 0.0517, 0.5158], ["H", "2a", -0.0045, 0.0664, 0.2992], ["H", "2a", 0.0081, 0.8804, 0.8636], ["H", "2a", 0.0259, 0.1052, 0.022], ["H", "2a", 0.0371, -0.0186, 0.6661], ["H", "2a", 0.0779, 0.3774, 0.5528], ["H", "2a", 0.1354, 0.0564, 0.4719], ["H", "2a", 0.1481, 0.3268, 0.924], ["H", "2a", 0.1505, 0.7413, 0.3925], ["H", "2a", 0.177, 0.8225, 0.096], ["H", "2a", 0.2481, 0.6011, 0.2721], ["H", "2a", 0.2514, 0.2235, 0.3826], ["H", "2a", 0.276, 0.9506, 0.2229], ["H", "2a", 0.2955, 0.4142, 0.5811], ["H", "2a", 0.2886, 0.8592, 0.6533], ["H", "2a", 0.3353, 0.0554, 0.8541], ["H", "2a", 0.3526, 0.5845, 0.7407], ["H", "2a", 0.3529, 0.5117, 0.0383], ["H", "2a", 0.4269, 0.9424, 0.4422], ["H", "2a", 0.4535, 0.218, 0.7612], ["H", "2a", 0.4975, 0.6677, 0.9443], ["H", "2a", 0.5069, 0.8955, 0.6818], ["H", "2a", 0.5125, 0.1478, 0.5129], ["O", "2a", 0.0239, 0.0178, 0.8667], ["O", "2a", 0.0311, 0.1525, 0.1135]], "relaxed_in": "r²SCAN+rVV10", "starting_structure": "a measured one from the Crystallography Open Database"}, "values": {"band_gap_eV": 6.06, "gap_type": "direct", "valence_top_at": "zone-boundary point k = (0.5, 0, −0.5)", "conduction_bottom_at": "zone-boundary point k = (0.5, 0, −0.5)", "least_direct_gap_eV": 6.06, "band_gap_with_spin_orbit_eV": 6.06}, "ground_state": {"method": "r²SCAN+rVV10", "program": "dft", "energy_above_hull_meV_per_atom": 109, "band_gap_eV": 4.99, "magnetic_order": "none"}, "notes_on_the_results": {"notes": ["Spin–orbit coupling doesn't change the gap in r²SCAN on this structure, and so is taken not to change HSE06's."]}, "run_times": {"this_property": ["HSE06 single point with band energies (74 atoms, 12 k-points, bands at 6 k-points): 65 s on 16 vCPUs (Intel Xeon).", "r²SCAN single point, 2 runs (74 atoms): 16 s (24 k-points) and 41 s (72 k-points) on 16 vCPUs (Intel Xeon).", "r²SCAN single point with band energies, 2 runs (74 atoms, 24 k-points): 15 s (bands at 17 k-points) and 80 s (bands at 55 k-points) on 16 vCPUs (Intel Xeon).", "r²SCAN+SOC single point with band energies (74 atoms, 24 k-points, with a search for the band edges over many further k-points): 92 s on 16 vCPUs (AMD EPYC).", "Together these used 82 vCPU-minutes.", "Of these, the runs added for a study of the band edges with spin–orbit coupling (methods run: r²SCAN, r²SCAN+SOC) used 65 vCPU-minutes.", "A calculation may also rest on runs that weren't added for it."]}}